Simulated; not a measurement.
{"material": "amorphous Si₄₇Y₂₁Al₂₀Ge₁₂ oxide", "family": "silicate glasses and oxynitrides", "design": {"base": "Si", "second": "Al", "second_percent": 20, "third": "Ge", "third_percent": 12, "fourth": "Y", "fourth_percent": 21, "nitrogen": 0}, "nominal_atomic_percent": {"Al": 7.16, "Ge": 4.29, "O": 64.22, "Si": 16.82, "Y": 7.51}, "method": "One cell of this glass, which learned potentials quenched from the melt and DFT then relaxed. One cell's values scatter about the glass's. Springs kept the hot anions from pairing. So fast a quench leaves more disorder than a real glass has, and the composition may really crystallise or unmix. VASP then calculated the cells in r²SCAN+rVV10 at one k-point, without spin. A cell counts as relaxed if no force is over 0.15 eV/Å. A learned potential proposes how the ions follow a strain or a field, and directions in which it slides are pinned. That can leave one cell's modulus a fifth too high. The moduli are Voigt's averages, an upper bound. Neighbours are counted within 1.32 times the cation's usual distance to its three nearest anions, and their means are over the cations. The mean bond length averages each kind of bond's median. The formation energy is from the elements' crystals and molecules, whose runs had their own cutoff and k-meshes, with no correction. The electrons' responses are plain r²SCAN's. The spectrum is of independent electrons on a finer mesh, with the empty bands raised by HSE06's shift. Tauc's line is fitted where α is 30,000 to 200,000 per cm, and no gap is given where it ends well below the cells' lowest transitions. The index is at 633 nm, from ε∞ in a finite field, with that spectrum's dispersion.", "check_against_measurements": {"summary": "Against measurements on dense films and bulk glasses of oxides and oxynitrides, this method's mean error, and its root-mean-square error in a change, were: density 1% low and 5% (45 cases); Young's modulus 18% low and 21% (29 cases); index 1% high and 3% (34 cases); dielectric constant κ 3% low and 37% (76 cases); Tauc gap 13% low and 23% (31 cases, and 1 with no value). Over amorphous materials of all sorts, they were 1% high and 2% for 50 bond lengths, and 1% high and 13% for 53 coordination numbers. No formation energy or thermal conductivity was compared.", "properties": {"density": {"bar": "met", "least_change_taken_as_resolved": "12%"}, "Young's modulus": {"bar": "missed, with an error in a change of 21% (23% among films), against a bar of 11% and 64% for predicting no change", "least_change_taken_as_resolved": "26%"}, "refractive index": {"bar": "missed, with an error in a change of 4.1% among films, against a bar of 3.5% and 19% for predicting no change", "least_change_taken_as_resolved": "7%"}, "dielectric constant κ": {"bar": "missed, with an error in a change of 37% (45% among films), against a bar of 15% and 90% for predicting no change", "least_change_taken_as_resolved": "45%"}, "Tauc gap": {"bar": "missed, with an error in a change of 23%, against a bar of 9% and 39% for predicting no change", "least_change_taken_as_resolved": "26%"}, "mean bond length": {"bar": "missed, with an error in a change of 2.7% among films, against a bar of 2% and 22% for predicting no change", "least_change_taken_as_resolved": "4%"}, "mean coordination number": {"bar": "missed, with an error in a change of 13% (15% among films), against a bar of 10% and 69% for predicting no change", "least_change_taken_as_resolved": "17%"}}}, "atoms_in_the_cell": {"Al": 8, "Ge": 4, "O": 66, "Si": 17, "Y": 8}, "density_g_per_cm3": 3.412, "youngs_modulus_gpa": 91.337, "mean_coordination": 4.622, "mean_bond_length_angstrom": 1.883, "formation_energy_ev_per_atom": -3.044, "bulk_modulus_gpa": 73.656, "shear_modulus_gpa": 35.311, "failures": [], "structure_from_the_learned_potential": {"cubic_cell_side_angstrom": 11.041, "positions_angstrom": {"Al": [[7.334, 2.634, 2.366], [10.056, 3.706, 7.282], [2.649, 1.561, 10.734], [2.634, 9.557, 9.826], [9.947, 7.514, 10.375], [1.474, 8.177, 1.173], [0.532, 4.517, 2.472], [4.957, 0.822, 6.749]], "Ge": [[10.889, 0.017, 10.241], [6.133, 9.557, 0.894], [6.212, 2.932, 4.983], [7.065, 2.885, 10.259]], "O": [[6.247, 7.912, 1.394], [7.635, 10.395, 0.811], [10.716, 8.184, 4.431], [11.015, 3.647, 8.767], [6.474, 3.511, 6.686], [8.355, 7.326, 3.483], [2.576, 2.99, 9.735], [3.063, 5.492, 0.231], [6.969, 5.864, 5.213], [10.871, 7.11, 8.892], [8.869, 4.748, 6.522], [4.688, 8.944, 4.287], [4.279, 2.291, 7.36], [7.992, 0.002, 7.172], [5.795, 9.313, 10.219], [8.731, 6.312, 0.038], [4.897, 10.515, 1.583], [1.317, 1.629, 7.808], [4.477, 5.821, 2.552], [0.092, 5.412, 4.07], [3.768, 9.125, 8.505], [2.155, 9.735, 1.593], [6.124, 1.192, 5.458], [9.226, 2.169, 7.22], [1.404, 7.554, 6.578], [3.688, 10.922, 5.928], [8.653, 8.409, 9.574], [9.78, 0.117, 8.902], [0.936, 9.874, 9.622], [3.378, 0.086, 3.373], [2.0, 9.432, 4.867], [2.294, 4.282, 2.388], [5.75, 2.551, 3.213], [6.808, 6.082, 7.95], [10.107, 0.174, 0.733], [10.925, 8.1, 0.591], [8.355, 1.106, 2.626], [5.787, 3.627, 9.278], [6.251, 8.642, 7.862], [0.012, 3.424, 5.66], [1.863, 1.976, 4.611], [1.958, 6.832, 2.181], [4.28, 4.83, 7.303], [8.773, 7.245, 6.54], [7.883, 3.069, 4.313], [4.551, 3.77, 4.882], [8.51, 3.885, 10.461], [6.554, 2.432, 0.772], [3.28, 10.977, 10.6], [4.324, 6.484, 5.387], [8.172, 4.337, 2.02], [0.019, 9.705, 6.568], [2.36, 6.346, 8.664], [0.345, 5.405, 6.948], [4.721, 6.687, 9.634], [5.44, 0.134, 8.242], [10.588, 0.959, 4.904], [10.567, 4.859, 1.12], [2.947, 1.443, 1.411], [10.941, 2.974, 3.044], [8.475, 9.561, 5.067], [0.812, 1.526, 10.361], [9.391, 9.702, 2.707], [2.613, 7.988, 10.717], [7.634, 1.536, 9.348], [2.327, 4.793, 5.363]], "Si": [[8.625, 1.055, 8.204], [3.308, 10.845, 1.667], [0.29, 2.277, 4.408], [8.871, 10.869, 1.728], [1.149, 2.608, 9.05], [0.722, 8.651, 5.564], [5.233, 3.513, 7.75], [0.756, 4.905, 5.457], [3.196, 6.567, 10.097], [9.186, 8.644, 3.935], [9.018, 4.823, 0.664], [7.793, 5.986, 6.667], [3.891, 4.986, 5.696], [5.336, 9.688, 8.7], [3.053, 5.685, 1.868], [3.554, 10.004, 4.559], [0.94, 6.647, 7.88]], "Y": [[1.412, 0.38, 6.219], [6.908, 7.204, 10.002], [8.767, 5.201, 4.095], [5.788, 7.191, 3.608], [3.531, 2.508, 3.246], [4.744, 7.118, 7.461], [8.381, 0.707, 5.083], [8.958, 9.096, 7.484]]}}, "structure_relaxed_by_dft": {"cubic_cell_side_angstrom": 11.022, "positions_angstrom": {"Al": [[7.271, 2.647, 2.316], [10.156, 3.862, 7.388], [2.738, 1.508, 10.665], [2.678, 9.548, 9.687], [9.939, 7.492, 10.39], [1.523, 8.19, 1.113], [0.488, 4.478, 2.458], [4.914, 0.8, 6.74]], "Ge": [[10.909, 0.022, 10.193], [6.107, 9.538, 0.879], [6.163, 2.851, 4.945], [7.051, 2.851, 10.207]], "O": [[6.187, 7.911, 1.443], [7.639, 10.324, 0.768], [10.641, 8.177, 4.435], [0.147, 3.875, 8.869], [6.463, 3.429, 6.638], [8.347, 7.241, 3.411], [2.658, 3.009, 9.786], [3.052, 5.502, 0.214], [6.983, 5.933, 5.266], [10.874, 7.018, 8.958], [8.886, 4.739, 6.503], [4.651, 8.927, 4.388], [4.254, 2.268, 7.358], [8.111, 0.185, 7.026], [5.76, 9.26, 10.201], [8.72, 6.28, 0.05], [4.898, 10.528, 1.58], [1.299, 1.788, 7.795], [4.5, 5.741, 2.537], [0.075, 5.413, 4.023], [3.834, 9.032, 8.395], [2.202, 9.752, 1.527], [6.028, 1.104, 5.387], [9.362, 2.367, 7.576], [1.338, 7.578, 6.608], [3.582, 10.888, 6.028], [8.645, 8.384, 9.591], [9.726, 0.067, 8.913], [0.964, 9.858, 9.54], [3.376, 0.075, 3.474], [1.925, 9.422, 4.884], [2.252, 4.303, 2.369], [5.682, 2.502, 3.168], [6.869, 6.061, 7.974], [10.144, 0.098, 0.735], [10.926, 8.104, 0.614], [8.316, 1.143, 2.504], [5.803, 3.636, 9.228], [6.354, 8.631, 7.865], [11.01, 3.441, 5.653], [1.776, 1.924, 4.58], [2.063, 6.912, 2.173], [4.298, 4.808, 7.267], [8.878, 7.239, 6.62], [7.82, 3.032, 4.256], [4.521, 3.74, 4.859], [8.524, 3.827, 10.42], [6.478, 2.465, 0.737], [3.381, 11.013, 10.223], [4.294, 6.46, 5.354], [8.141, 4.313, 1.99], [10.943, 9.721, 6.566], [2.38, 6.311, 8.613], [0.338, 5.412, 6.914], [4.743, 6.648, 9.583], [5.535, 0.099, 8.163], [10.431, 0.99, 4.964], [10.56, 4.814, 1.077], [2.987, 1.363, 1.386], [10.839, 2.971, 3.059], [8.276, 9.378, 5.094], [0.852, 1.534, 10.338], [9.253, 9.784, 2.835], [2.635, 7.996, 10.628], [7.571, 1.442, 9.353], [2.304, 4.767, 5.337]], "Si": [[8.658, 1.125, 8.215], [3.334, 10.818, 1.838], [0.2, 2.269, 4.43], [8.855, 10.853, 1.678], [1.214, 2.714, 9.096], [0.64, 8.654, 5.59], [5.233, 3.481, 7.716], [0.733, 4.904, 5.414], [3.211, 6.553, 10.037], [9.101, 8.566, 3.946], [9.007, 4.779, 0.64], [7.862, 6.004, 6.692], [3.866, 4.961, 5.673], [5.363, 9.657, 8.668], [3.062, 5.688, 1.851], [3.49, 9.962, 4.672], [0.934, 6.628, 7.893]], "Y": [[1.308, 0.419, 6.302], [6.918, 7.155, 10.009], [8.724, 5.127, 4.099], [5.753, 7.174, 3.612], [3.462, 2.543, 3.229], [4.857, 7.076, 7.407], [8.258, 0.52, 4.857], [8.807, 9.14, 7.509]]}}, "run_times": ["melt and quench on the learned potential PET-MAD-S 1.6 (with VASP's single points, to correct its pressure), 6 runs (98 to 103 atoms): 3,943 to 10,395 s each on 4 vCPUs (AMD EPYC, Intel Xeon).", "r²SCAN+rVV10 relaxation in VASP, 6 runs (98 to 103 atoms): 509 to 1,114 s each on 16 vCPUs (AMD EPYC, Intel Xeon).", "r²SCAN response to a field in VASP, 4 runs (98 to 103 atoms): 2,013 to 3,446 s each on 16 vCPUs (AMD EPYC).", "r²SCAN+rVV10 force constants in VASP, 4 runs (98 to 103 atoms): 958 to 1,569 s each on 16 vCPUs (AMD EPYC, Intel Xeon).", "r²SCAN+rVV10 elastic constants in VASP, 6 runs (98 to 103 atoms): 1,309 to 3,438 s each on 16 vCPUs (AMD EPYC, Intel Xeon).", "HSE06 levels in VASP, 4 runs (98 to 103 atoms): 215 to 365 s each on 16 vCPUs (AMD EPYC).", "r²SCAN optical spectrum in VASP, 4 runs (98 to 103 atoms): 585 to 1,082 s each on 16 vCPUs (AMD EPYC, Intel Xeon)."]}